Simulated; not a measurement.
{"material": "amorphous SiO₂/largely crystalline HfO₂ with an oxide layer of 75% P and 25% Ba", "family": "dipole layers between amorphous silica and largely crystalline hafnia", "design": {"dopant": "P", "codopant": "Ba", "share": 25}, "added_cations_1e14_per_cm2": {"Ba": 1.81, "P": 5.44}, "method": "Learned potentials made this structure. NEP89 quenched the two films, and PET-MAD relaxed them, and then, with every mass set to 25 u, melted the middle of the stack at 5000 K, held it at 3200 K for 4.5 ps, cooled it to 1400 K in 9 ps and then to 100 K, and relaxed it. r²SCAN at 500 eV (PAW, Γ point, dipole correction) then relaxed it for up to 12 steps, towards 0.12 eV/Å. Atoms tagged 0 stayed where the potentials put them, and those tagged 2 moved as one body. The undoped stacks' and crystalline oxides' values were calculated beforehand in the DFT code, with the same PAW files. A threshold shift is the vacuum step of a blank, which is the same stack with a layer of HfO₂, less this stack's. In trials with P alone, no chain of bonds joined the silica to the hafnia in 3 of 16 cells. The shift of such a cell is that of two separate faces with the oxide between them, and not of a bonded gate stack.", "check_against_measurements": "This method missed its check: for six elements, differences between mean shifts were 0.32 V off, where 0.25 was allowed and predicting no change gives 0.44. That supports a large change's direction, and not its size. The other quantities are unchecked. No measured shift was compared for Ba. No measured shift was compared for P.", "limits": "There is no silicon channel, gate metal or fixed charge, and the layer was put at the interface by hand. The potentials have no explicit long-range electrostatics. PET-MAD's energies favour large dipoles more than r²SCAN's do, so it probably exaggerates differences between layers. The slab's free faces can set its gap. The melt's height is fixed by an assumed volume for each oxide, which the added thickness mostly repeats.", "note": "This is one small glass. Its step scatters from glass to glass by 0.6 to 1.2 V, depending on the layer, so only the mean of many is a prediction. A state's shares are as the DFT code divides it among the atoms, and another division would give other shares.", "zero_of_the_shifts": "The blank only adds HfO₂ to HfO₂, which should shift nothing, yet its vacuum step lies 0.26 ± 0.05 V from that of the stack with no layer, for an unknown cause. So the zero of these shifts is unsure by about that much, and those from the blank were mostly more negative than the measured ones.", "threshold_shift_of_all_cells_V": {"mean": -0.817, "standard_error": 0.097, "cells": 127, "mean_from_the_stack_with_no_layer": -0.553}, "r2SCAN": {"vacuum_step_hafnia_less_silica_eV": -0.491, "slab_gap_eV": 4.328, "highest_filled_state_shares": {"O": 0.95, "Si": 0.0, "Hf": 0.05, "P": 0.0, "Ba": 0.0}, "lowest_empty_state_shares": {"O": 0.39, "Si": 0.0, "Hf": 0.6, "P": 0.0, "Ba": 0.0}, "threshold_shift_V": -1.3, "largest_force_left_eV_per_angstrom": 0.12, "dopants": {"Ba": {"effective_coordination_number": 5.88, "oxygen_bond_angstrom": 2.809, "share_of_its_oxygens_on_Si": 0.08, "share_of_its_oxygens_on_Hf": 0.62}, "P": {"effective_coordination_number": 3.89, "oxygen_bond_angstrom": 1.542, "share_of_its_oxygens_on_Si": 0.0, "share_of_its_oxygens_on_Hf": 0.68}}, "Si_O_Si_bridges": 48, "oxygens_on_one_Si": 0, "O_O_bonds": 0}, "structure_from_the_learned_potentials": {"cell_angstrom": [10.5, 10.5, 30.0], "elements": "O O Si O Si O Si O O O O Si O Si O O Si O O O O O O Si O O O O Si O O O Si Si Si O O Si O O Si O Si O O Si Si O O Si O Si Si O Si Si O O O O O O O O O O O Si O O Si Si Hf O O Hf O Hf Hf O O O O O O Hf O Hf O O O O O Hf Hf O Hf Hf O O Hf Hf O O Hf Hf Hf O O Hf O Hf O O O O O O Hf Hf O O O Hf O Hf O O O O O O O O O O O O Hf O O O Hf Hf O O P O O P O P O Ba O P O O O O O P P O Ba O O O O", "tags": "1110001100010010101011111100111101111010010011000101000010111001101101012222221122122222112122221221112112112121112222121212112111211111211211211111111111111111111111111", "positions_angstrom": [[7.046, 2.668, 10.325], [3.425, 5.534, 9.872], [0.57, 6.215, 10.786], [10.055, 2.446, 8.891], [4.059, 4.326, 5.941], [10.076, 6.903, 7.733], [3.388, 6.147, 11.373], [3.743, 1.028, 16.058], [9.13, 8.247, 5.854], [6.52, 6.773, 7.696], [8.006, 0.011, 5.786], [4.362, 8.817, 10.525], [5.602, 4.932, 5.875], [1.937, 6.441, 5.633], [1.144, 7.294, 9.697], [5.473, 0.71, 6.524], [6.326, 5.395, 11.829], [7.048, 4.171, 7.928], [7.227, 6.732, 12.154], [9.766, 10.467, 7.639], [8.935, 0.343, 10.067], [5.603, 8.07, 9.848], [4.011, 1.362, 10.204], [3.011, 0.545, 9.24], [4.846, 3.465, 9.258], [9.809, 6.885, 11.567], [3.003, 5.303, 5.095], [2.064, 6.485, 7.259], [8.945, 0.157, 11.662], [4.718, 5.581, 12.155], [2.077, 3.374, 9.236], [6.525, 5.215, 10.23], [3.913, 1.186, 6.368], [8.357, 7.629, 11.352], [6.404, 3.833, 9.381], [4.769, 9.897, 11.692], [1.81, 5.855, 11.836], [9.46, 9.825, 6.149], [6.876, 4.001, 12.52], [7.665, 1.368, 7.981], [1.809, 9.397, 5.891], [8.081, 7.752, 9.743], [6.841, 5.403, 6.873], [6.835, 9.361, 7.9], [8.396, 9.142, 12.008], [0.576, 3.302, 9.852], [6.793, 7.977, 8.755], [0.389, 10.054, 5.366], [3.007, 0.001, 5.658], [4.203, 0.932, 11.735], [3.948, 2.685, 5.649], [3.446, 4.201, 8.969], [1.074, 7.456, 8.094], [0.328, 6.162, 5.328], [9.141, 1.09, 8.656], [9.542, 6.713, 6.206], [3.554, 9.513, 9.296], [3.537, 4.511, 7.422], [2.679, 0.99, 12.36], [3.151, 3.056, 17.101], [0.063, 4.83, 10.088], [3.166, 1.264, 7.813], [1.465, 8.93, 7.454], [0.725, 2.613, 11.327], [3.474, 7.743, 11.306], [2.218, 7.992, 5.129], [0.001, 0.272, 12.162], [6.842, 2.447, 11.95], [8.254, 5.712, 6.093], [1.558, 0.551, 9.988], [6.946, 0.243, 7.03], [1.26, 1.079, 11.531], [9.853, 8.895, 24.467], [2.849, 2.398, 22.898], [8.098, 4.802, 24.894], [8.101, 0.988, 23.379], [9.847, 2.4, 22.896], [4.6, 0.988, 23.382], [4.437, 1.541, 18.096], [9.342, 9.043, 19.553], [2.849, 7.646, 22.882], [1.101, 10.04, 24.899], [7.454, 6.99, 18.482], [8.104, 10.044, 24.9], [9.851, 5.118, 23.079], [6.351, 8.897, 24.471], [6.349, 10.373, 23.09], [1.102, 6.234, 23.362], [7.756, 7.601, 15.988], [8.074, 1.51, 21.107], [4.597, 10.043, 24.905], [0.193, 7.662, 16.387], [9.856, 7.646, 22.879], [2.851, 3.651, 24.48], [6.35, 3.654, 24.475], [8.098, 2.358, 24.851], [0.952, 10.371, 19.398], [9.849, 3.652, 24.478], [9.852, 10.372, 23.083], [5.798, 2.567, 16.939], [3.53, 4.83, 18.25], [10.057, 2.633, 20.689], [4.602, 2.356, 24.855], [6.38, 1.465, 19.064], [6.374, 6.26, 20.135], [1.101, 0.987, 23.378], [9.991, 7.428, 20.739], [4.124, 3.174, 19.469], [1.1, 7.598, 24.838], [6.244, 2.502, 20.783], [1.101, 4.796, 24.895], [2.763, 2.255, 20.775], [2.622, 1.022, 19.12], [1.233, 8.736, 20.448], [6.351, 5.119, 23.074], [8.103, 7.604, 24.833], [6.346, 2.399, 22.895], [2.852, 5.116, 23.081], [2.897, 7.418, 20.719], [8.101, 6.237, 23.36], [8.079, 9.9, 17.448], [4.602, 4.8, 24.896], [6.629, 4.337, 20.401], [2.85, 8.895, 24.47], [8.768, 5.182, 17.121], [6.735, 6.052, 16.769], [1.096, 2.353, 24.852], [4.612, 6.351, 21.253], [1.289, 3.552, 20.578], [3.915, 9.294, 20.467], [6.353, 7.649, 22.881], [4.84, 10.016, 18.195], [1.106, 6.401, 21.315], [6.471, 9.474, 20.055], [9.864, 1.19, 19.231], [1.035, 1.075, 21.215], [4.604, 7.603, 24.833], [1.046, 9.626, 17.55], [7.983, 0.169, 19.289], [2.85, 10.371, 23.086], [1.216, 9.547, 14.986], [4.595, 1.44, 21.314], [4.601, 6.235, 23.361], [8.928, 8.047, 17.55], [3.185, 5.657, 16.407], [10.001, 6.477, 18.862], [3.227, 2.434, 15.654], [4.461, 3.152, 14.91], [2.656, 6.219, 19.197], [9.862, 5.016, 18.22], [5.044, 7.676, 19.095], [5.985, 3.025, 15.489], [5.042, 7.264, 15.907], [0.917, 5.175, 14.983], [5.428, 5.362, 18.193], [1.264, 8.803, 16.239], [6.749, 2.005, 14.716], [2.01, 2.721, 14.861], [7.975, 1.31, 12.319], [2.983, 6.923, 14.317], [5.361, 1.861, 12.346], [3.536, 6.996, 15.698], [5.075, 9.145, 19.468], [9.396, 4.066, 19.357], [6.327, 9.816, 15.434], [8.164, 6.579, 21.163], [2.737, 8.134, 16.523], [0.664, 4.608, 17.577], [6.494, 4.472, 15.48]]}, "structure_after_r2SCAN": {"cell_angstrom": [10.5, 10.5, 30.0], "elements": "O O Si O Si O Si O O O O Si O Si O O Si O O O O O O Si O O O O Si O O O Si Si Si O O Si O O Si O Si O O Si Si O O Si O Si Si O Si Si O O O O O O O O O O O Si O O Si Si Hf O O Hf O Hf Hf O O O O O O Hf O Hf O O O O O Hf Hf O Hf Hf O O Hf Hf O O Hf Hf Hf O O Hf O Hf O O O O O O Hf Hf O O O Hf O Hf O O O O O O O O O O O O Hf O O O Hf Hf O O P O O P O P O Ba O P O O O O O P P O Ba O O O O", "tags": "1110001100010010101011111100111101111010010011000101000010111001101101012222221122122222112122221221112112112121112222121212112111211111211211211111111111111111111111111", "positions_angstrom": [[7.038, 2.693, 10.363], [3.398, 5.553, 9.855], [0.576, 6.227, 10.784], [10.055, 2.446, 8.891], [4.059, 4.326, 5.941], [10.076, 6.903, 7.733], [3.39, 6.192, 11.344], [4.128, 1.538, 15.92], [9.13, 8.247, 5.854], [6.52, 6.773, 7.696], [8.006, 0.011, 5.786], [4.379, 8.841, 10.506], [5.602, 4.932, 5.875], [1.937, 6.441, 5.633], [1.143, 7.304, 9.693], [5.473, 0.71, 6.524], [6.323, 5.453, 11.791], [7.048, 4.171, 7.928], [7.234, 6.772, 12.128], [9.766, 10.467, 7.639], [8.947, 0.342, 10.059], [5.611, 8.059, 9.851], [4.034, 1.393, 10.21], [3.038, 0.565, 9.249], [4.848, 3.486, 9.268], [9.816, 6.901, 11.557], [3.003, 5.303, 5.095], [2.064, 6.485, 7.259], [8.97, 0.17, 11.652], [4.72, 5.635, 12.118], [2.08, 3.373, 9.222], [6.522, 5.258, 10.194], [3.913, 1.186, 6.368], [8.371, 7.654, 11.333], [6.41, 3.848, 9.395], [4.796, 9.923, 11.658], [1.82, 5.899, 11.845], [9.46, 9.825, 6.149], [6.879, 4.078, 12.479], [7.665, 1.368, 7.981], [1.809, 9.397, 5.891], [8.096, 7.768, 9.724], [6.841, 5.403, 6.873], [6.835, 9.361, 7.9], [8.424, 9.158, 11.989], [0.583, 3.302, 9.847], [6.793, 7.977, 8.755], [0.389, 10.054, 5.366], [3.007, 0.001, 5.658], [4.228, 0.954, 11.742], [3.948, 2.685, 5.649], [3.445, 4.209, 8.972], [1.074, 7.456, 8.094], [0.328, 6.162, 5.328], [9.141, 1.09, 8.656], [9.542, 6.713, 6.206], [3.606, 9.546, 9.262], [3.537, 4.511, 7.422], [2.704, 1.023, 12.356], [3.583, 3.573, 16.971], [0.083, 4.835, 10.092], [3.166, 1.264, 7.813], [1.465, 8.93, 7.454], [0.734, 2.608, 11.312], [3.45, 7.784, 11.254], [2.218, 7.992, 5.129], [0.021, 0.277, 12.159], [6.868, 2.488, 12.014], [8.254, 5.712, 6.093], [1.588, 0.55, 9.996], [6.946, 0.243, 7.03], [1.286, 1.083, 11.537], [10.258, 9.504, 24.336], [3.254, 3.006, 22.767], [8.503, 5.41, 24.763], [8.506, 1.596, 23.248], [10.252, 3.008, 22.764], [5.005, 1.596, 23.251], [4.851, 2.082, 17.974], [9.713, 9.588, 19.421], [3.254, 8.254, 22.751], [1.506, 10.648, 24.768], [7.855, 7.46, 18.333], [8.509, 10.652, 24.769], [10.256, 5.727, 22.948], [6.756, 9.505, 24.34], [6.754, 10.981, 22.959], [1.507, 6.842, 23.231], [8.096, 8.117, 15.876], [8.482, 2.089, 20.973], [5.002, 10.652, 24.774], [0.55, 8.193, 16.222], [10.261, 8.254, 22.748], [3.256, 4.26, 24.349], [6.755, 4.263, 24.344], [8.504, 2.966, 24.72], [1.352, 10.93, 19.244], [10.254, 4.26, 24.346], [10.257, 10.981, 22.952], [6.261, 2.959, 16.737], [3.866, 5.371, 18.134], [10.462, 3.181, 20.555], [5.007, 2.964, 24.724], [6.772, 2.013, 18.947], [6.784, 6.836, 20.025], [1.506, 1.595, 23.246], [10.389, 8.003, 20.611], [4.516, 3.715, 19.334], [1.506, 8.206, 24.707], [6.646, 3.075, 20.653], [1.506, 5.404, 24.764], [3.161, 2.801, 20.641], [3.03, 1.548, 18.981], [1.616, 9.314, 20.322], [6.756, 5.728, 22.943], [8.508, 8.212, 24.702], [6.751, 3.007, 22.764], [3.258, 5.724, 22.95], [3.277, 7.99, 20.59], [8.506, 6.845, 23.229], [8.438, 10.428, 17.327], [5.007, 5.409, 24.765], [6.998, 4.915, 20.256], [3.255, 9.503, 24.339], [9.18, 5.695, 16.988], [7.106, 6.532, 16.627], [1.501, 2.961, 24.721], [5.009, 6.95, 21.109], [1.7, 4.101, 20.409], [4.318, 9.822, 20.261], [6.758, 8.257, 22.75], [5.267, 10.555, 18.021], [1.504, 6.975, 21.178], [6.868, 10.02, 19.917], [10.264, 1.74, 19.088], [1.433, 1.639, 21.075], [5.009, 8.211, 24.702], [1.437, 10.112, 17.423], [8.386, 0.719, 19.153], [3.256, 10.979, 22.955], [1.616, 10.092, 14.862], [5.001, 2.007, 21.182], [5.006, 6.843, 23.23], [9.294, 8.566, 17.416], [3.48, 6.138, 16.282], [10.39, 7.022, 18.734], [3.629, 2.949, 15.529], [4.863, 3.676, 14.788], [3.071, 6.836, 19.04], [10.253, 5.556, 18.111], [5.513, 8.22, 18.876], [6.39, 3.485, 15.305], [5.369, 7.68, 15.699], [1.178, 5.617, 14.906], [5.763, 5.861, 17.997], [1.646, 9.314, 16.095], [7.072, 2.449, 14.464], [2.412, 3.229, 14.74], [8.001, 1.316, 12.31], [3.255, 7.34, 14.173], [5.385, 1.868, 12.389], [3.853, 7.443, 15.532], [5.496, 9.67, 19.289], [9.772, 4.619, 19.25], [6.584, 10.321, 15.415], [8.56, 7.16, 21.039], [3.109, 8.624, 16.35], [1.067, 5.129, 17.506], [6.962, 4.907, 15.328]]}, "run_times": ["melt and quench of 2 cells with the learned potential PET-MAD, 64 runs (169 atoms): 2,009 to 7,471 s each on 4 vCPUs (AMD EPYC, Intel Xeon).", "r²SCAN relaxation, 128 runs (169 atoms): 152 to 1,384 s each on 16 vCPUs (AMD EPYC, Intel Xeon).", "HSE06 single point, 4 runs (169 atoms): 619 to 763 s each on 16 vCPUs (AMD EPYC)."]}